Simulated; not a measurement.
{"formula": "GdN", "space_group": "Fm-3m", "property": "relaxed structure and ground state", "method": {"name": "AM05", "program": "VASP 6.6.1", "in_general": "The crystal is relaxed with density functional theory in VASP, a plane-wave PAW code, using AM05, a GGA functional, with spin. DFT starts from a learned potential's guess (PET-MAD or PET-OMat) where that lies near the starting structure, and from the starting structure too where the guess goes far. A few collinear magnetic orders are tried wherever a moment survives, and the relaxation keeps the starting symmetry unless such an order lowers it. All this is at 0 K, for perfectly ordered crystals, without zero-point energy, spin–orbit coupling, a Hubbard U or long-range dispersion forces. VASP gives the energies, forces and stresses, and our own optimiser moves the atoms and the cell, with the stress corrected for the finite cutoff.", "caveats": ["H₂ and N₂ may have been run in smaller boxes in this functional, which moves their energies by about 4 and 3 meV per atom."]}, "caution": "Some of these results are doubtful; see the notes after them.", "structure": {"cell": {"a": 4.926}, "sites": [["Gd", "4a", 0, 0, 0], ["N", "4b", 0.5, 0.5, 0.5]], "relaxed_in": "AM05", "starting_structure": "a measured one from the Crystallography Open Database", "before_relaxation": {"space_group": "Fm-3m", "cell": {"a": 4.999}, "sites": [["Gd", "4a", 0, 0, 0], ["N", "4b", 0.5, 0.5, 0.5]]}}, "values": {"volume_Å3_per_atom": 14.94, "density_g_per_cm3": 9.52, "formation_energy_eV_per_atom": -1.601, "band_gap_eV": 0.0, "magnetic_order": "ferromagnetic", "net_spin_moment_μB_per_formula_unit": 7.0, "largest_atomic_spin_moment_μB": 6.85}, "measured": ["Measured at an unlisted temperature: a = 4.999 Å (Wyckoff, Crystal Structures, volume 1, 1963; COD 9008638). The relaxed volume is 4.3% smaller."], "notes_on_the_results": {"notes": ["Relaxed GdN: space group Fm-3m, 2 atoms in the primitive cell, 14.94 Å³ per atom, 9.52 g/cm³", "Neighbours: Gd has 6 N at 2.46 Å and 12 Gd at 3.48 Å [GdN₆ octahedron]. N has 6 Gd at 2.46 Å.", "Formation energy: −1.601 eV per atom, from hcp Gd (space group P6_3/mmc, antiferromagnetic in AM05, unlike the real metal) and N₂ molecules.", "Magnetism: undecided, since the lowest states are too close to rank with confidence. One has opposed spins and no net moment, and the results here are for another, which is ferromagnetic, with a net moment of 7.00 μB per formula unit (μ₀M = 2.729 T). The pairs that N bridges at over 140° are Gd–N–Gd at 4.93 Å (180°). The moments within atomic spheres, whose radii are about 0.4 of each atom's shortest bond and so grow with it, are Gd 6.85, N −0.09 μB.", "This is the lowest state found from six collinear starts. On the structure relaxed from parallel spins, rougher runs with fewer k-points give the states these energies in meV per Gd, by the share of Gd–Gd pairs that are opposed: parallel, 0; 1/3 at 3.48 Å and 1/3 at 4.93 Å, +4.8; 2/3 at 3.48 Å and none at 4.93 Å, +6.0; 7/12 at 3.48 Å and half at 4.93 Å, +8.9; half at 3.48 Å and all at 4.93 Å, +10.0. With each relaxed and with the full k-points, the best other state of short period lies 5.3 meV per Gd higher. An order that turns over less often, as with two layers up and two down, or unevenly, as with one spin in four, lies closer to parallel spins, at +4.4 meV per Gd with the full k-points, but isn't counted as the best other state. The list leaves out further states, from +9.3 up.", "Band gap (AM05): none, as the valence and conduction bands overlap, by at least 0.55 eV. The density of states at the Fermi level, averaged over about 0.1 eV, is 0.05 per eV per atom. Its spin polarisation is 80%, in favour of the majority spin. It is on the verge of being a half-metal, and isn't counted as one: the minority spin has a gap of 0.89 eV, with the Fermi level within 0.05 eV of its upper edge."]}, "run_times": {"this_calculation": ["VASP, AM05 single point, 9 runs (spin-polarised): from 12 s (2 atoms, 6×6×6 k-mesh, light settings) to 5.3 min (8 atoms, 1,024 k-points) on 16 vCPUs, summing to 14 min.", "The learned potential PET-OMat, finite-difference Hessian to precondition DFT's relaxation, 4 runs: from 9 s (2 atoms) to 10 s (8 atoms) on 4 vCPUs (Intel Xeon), summing to 37 s.", "VASP, AM05 relaxation, 5 runs (spin-polarised, 3 steps): from 46 s (2 atoms, 12×12×12 k-mesh) to 13 min (8 atoms, 1,024 k-points) on 16 vCPUs, summing to 19 min.", "VASP, AM05 single point with band energies (2 atoms, 16×16×16 k-mesh, bands at 535 k-points, spin-polarised): 48 s on 16 vCPUs (Intel Xeon).", "Together these used 9.1 vCPU-hours."]}}